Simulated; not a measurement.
{"formula": "Ba5GaRu2O11", "space_group": "Pnma", "property": "magnetic ground state among collinear orders", "method": {"name": "r²SCAN", "program": "dft", "known_error": "On insulators without a U in our tests, it told rightly whether a magnet has a net moment or is an antiferromagnet in 124 of 135, missed measured ordered moments by 0.4 μB on average, and gave an order to 9 of 22 that really have none. Its competing phases and elements may have used any of our builds. Put on one zero, their energies agreed within 0.13 meV per atom in nine of ten, but about one magnetic run in fifty ended in another state."}, "notes": ["The moments are spins alone, and a site's is that within a sphere whose radius is about 0.4 of its atom's shortest bond. That holds only a third to three quarters of a 4d or 5d ion's spin.", "A label such as Ru1 counts that element's sites, in the structure's order."], "caution": "Some of these results are doubtful; see the notes after them.", "structure": {"cell": {"a": 19.006, "b": 5.837, "c": 11.072}, "sites": [["Ba", "4c", 0.0266, 0.25, 0.1079], ["Ba", "4c", 0.067, 0.25, 0.4696], ["Ba", "4c", 0.2504, 0.25, 0.8676], ["Ba", "4c", 0.3297, 0.25, 0.5462], ["Ba", "4c", 0.3628, 0.25, 0.19], ["Ga", "4c", 0.1904, 0.25, 0.2361], ["Ru", "4c", 0.0675, 0.25, 0.7917], ["Ru", "4c", 0.4366, 0.25, 0.7971], ["O", "4c", 0.149, 0.25, 0.6896], ["O", "4c", 0.2323, 0.25, 0.0884], ["O", "4c", 0.2524, 0.25, 0.3602], ["O", "4c", 0.4088, 0.25, 0.9591], ["O", "4c", 0.4715, 0.25, 0.6233], ["O", "8d", 0.0158, 0.0201, 0.6795], ["O", "8d", 0.0993, 0.0142, 0.8941], ["O", "8d", 0.1352, 0.5078, 0.2491]], "relaxed_in": "r²SCAN", "starting_structure": "a calculated one from the Materials Project"}, "values": {"magnetic_order": "antiferromagnetic", "kind_of_order_is_decided_in_this_method": true, "net_moment_μB_per_formula_unit": 0.0, "site_moments_μB": {"Ru1": [1.39, -1.39], "Ru2": [0.94, -0.94], "O1": [0.19, -0.19], "O4": [0.25, -0.25], "O6": [0.03, -0.03], "O7": [0.2, -0.2]}, "list_of_orders": [{"order": "the ground state's order (spins opposed in all of the Ru1–Ru2 pairs at 2.68 Å, all of the Ru1–Ru1 pairs at 5.84 Å, all of the Ru2–Ru2 pairs at 5.84 Å, half at 5.87 Å and none of the Ru1–Ru2 pairs at 7.01 Å)", "energy_meV_per_magnetic_atom": -31}, {"order": "spins opposed in all of the Ru1–Ru2 pairs at 2.68 Å, all of the Ru1–Ru1 pairs at 5.84 Å, all of the Ru2–Ru2 pairs at 5.84 Å, half at 5.87 Å and all of the Ru1–Ru2 pairs at 7.01 Å", "energy_meV_per_magnetic_atom": -31}, {"order": "spins opposed in all of the Ru1–Ru2 pairs at 2.68 Å, none of the Ru1–Ru1 pairs at 5.84 Å, none of the Ru2–Ru2 pairs at 5.84 Å, all at 5.87 Å and none of the Ru1–Ru2 pairs at 7.01 Å", "energy_meV_per_magnetic_atom": -31}, {"order": "parallel spins", "energy_meV_per_magnetic_atom": 0}]}, "ground_state": {"method": "r²SCAN", "program": "dft", "energy_above_hull_meV_per_atom": 0}, "notes_on_the_results": {"notes": ["By their coarse meshes of k-points, the list's energies can be several meV off.", "Spins are opposed in all of the Ru1–Ru2 pairs at 2.68 Å.", "This is the lowest state found from 19 collinear starts. The list's distances and energies, per Ru, are from rougher runs with fewer k-points, on one structure close to the final one. With the two compared states relaxed and with the full k-points, this state lies 16.1 meV per Ru below parallel spins. The list leaves out further states, from −29 up.", "Without a U, the gap in r²SCAN of a compound with moments on an open d shell can be several times too narrow.", "The ground state leaves out spin–orbit coupling, which is strong on Ru, and can change or remove the moments, and with them the order and any gap."]}}